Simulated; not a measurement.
{"formula": "BaSrMgSi2O7", "space_group": "P2_1", "property": "refractive index and optical absorption", "method": {"name": "r²SCAN by independent particles, moved to HSE06's gap, without excitons, local fields, phonons or spin–orbit coupling", "program": "dft", "known_error": "In our tests on 54 crystals with direct gaps over 1.2 eV, it missed the refractive index measured below the gap by 3% on average, while Abbe numbers were about a quarter too high, and absorption near the edge was often only half the measured."}, "notes": ["The onsets share the error of HSE06's gap. In our tests on 19 crystals other than halides to which it gave over 6 eV, HSE06 missed the measured gap, mostly an edge of absorption, by 0.65 eV on average, and was usually too narrow.", "The remaining notes are on the crystal's structure and ground state.", "The gap in r²SCAN is typically 20 to 30% too narrow, by our tests."], "values": {"refractive_index_at_long_wavelengths": 1.65, "electronic_permittivity": 2.71, "refractive_index_at_589_nm": 1.66, "refractive_index_at_589_nm_by_polarisation": {"along b": 1.66, "along c": 1.66, "along a": 1.67}, "birefringence_at_long_wavelengths": 0.015, "birefringence_at_589_nm": 0.015, "abbe_number": 65, "onset_of_direct_absorption_at_1_per_μm_eV": 6.82, "onset_above_band_gap_eV": 0.52, "onset_of_direct_absorption_at_10_per_μm_eV": 7.56, "direct_absorption_at_589_nm_per_μm": 0, "efficiency_of_an_ideal_solar_cell_0.5_μm_thick_by_direct_absorption_percent": 0.0}, "structure": {"cell": {"a": 5.275, "b": 8.122, "c": 8.126, "beta": 90.91}, "sites": [["Ba", "2a", 0.0131, 0, 0.0881], ["Sr", "2a", 0.0042, 0.6662, 0.4162], ["Mg", "2a", 0.4979, 0.8335, 0.747], ["Si", "2a", 0.4446, 0.4708, 0.6016], ["Si", "2a", 0.4562, 0.1952, 0.8767], ["O", "2a", 0.2397, 0.6911, 0.1273], ["O", "2a", 0.2513, 0.9727, 0.4045], ["O", "2a", 0.2953, 0.4111, 0.4347], ["O", "2a", 0.3109, 0.0274, 0.8189], ["O", "2a", 0.3122, 0.642, 0.6613], ["O", "2a", 0.3357, 0.2551, 0.0503], ["O", "2a", 0.3492, 0.3333, 0.7404]], "relaxed_in": "r²SCAN", "starting_structure": "a calculated one from the Materials Project"}, "ground_state": {"method": "r²SCAN", "program": "dft", "energy_above_hull_meV_per_atom": 1, "magnetic_order": "none"}, "notes_on_the_results": {"notes": ["Every transition is moved up by 1.07 eV, which makes the least direct gap 6.43 eV, as in HSE06. The band gap in HSE06 is 6.30 eV, and without phonons nothing is absorbed between the two.", "The transition across r²SCAN's least direct gap, at Γ, is weak: its Kane energy 2|p|²/m is 0.11 eV, as a mean over polarisations. The first transition at that point whose mean Kane energy is 1 eV or more lies 0.67 eV higher.", "Direct absorption that is under 1 per μm, but can still matter in a thick piece, begins at the least direct gap of 6.43 eV.", "Some polarisation reaches 1 per μm at 6.77 eV, and at 7.05 eV all of them do, a spread of 0.28 eV. The first polarisation lies at 13° from c and the last at 7° from a, 85° apart.", "Up to 13 eV, the mean ε₂, smoothed, has a peak of 3.0 at 10.2 eV."]}, "run_times": {"this_property": ["HSE06 single point with band energies (24 atoms, 16 k-points, bands at 4 k-points): 29 s on 16 vCPUs (AMD EPYC).", "r²SCAN single point with independent-particle optics, 2 runs (24 atoms, 54 k-points): 89 s (1 k-point for the optics, 67 empty bands) and 31 min (94 empty bands) on 4 vCPUs (AMD EPYC).", "Together these used 2.3 vCPU-hours."]}}